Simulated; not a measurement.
{"formula": "CrRh6In5", "space_group": "Cmmm", "property": "magnetic ground state among collinear orders", "method": {"name": "r²SCAN", "program": "dft", "known_error": "On metals of V to Ni other than oxides and halides in our tests, it told rightly whether a magnet has a net moment or is an antiferromagnet in 82 of 96, made strong magnets' net moments 14% too large on average, and gave moments to 13 of 22 that have no magnetic order. Its competing phases and elements may have used any of our builds. Put on one zero, their energies agreed within 0.13 meV per atom in nine of ten, but about one magnetic run in fifty ended in another state."}, "notes": ["The moments are spins alone, and a site's is that within a sphere whose radius is about 0.4 of its atom's shortest bond.", "A label such as Rh1 counts that element's sites, in the structure's order.", "Plain r²SCAN's moments in the antiferromagnetic metals that we tested were about right where the measured ones are large, but 1 to 2 μB too high where those are about 2 μB or less. Plain r²SCAN also gives moments, small or large, to many metals that have no magnetic order."], "caution": "Some of these results are doubtful; see the notes after them.", "values": {"magnetic_order": "antiferromagnetic", "kind_of_order_is_decided_in_this_method": true, "net_moment_μB_per_formula_unit": 0.0, "site_moments_μB": {"Cr": [3.41, -3.41], "Rh1": [0.05, -0.05], "Rh2": [0.05, -0.05]}, "list_of_orders": [{"order": "the ground state's order (spins opposed in none of the Cr–Cr pairs at 4.50 Å, all at 6.35 Å and none at 7.11 Å)", "energy_meV_per_magnetic_atom": -22}, {"order": "spins opposed in all of the Cr–Cr pairs at 4.50 Å, none at 6.35 Å and half at 7.11 Å", "energy_meV_per_magnetic_atom": -8.7}, {"order": "parallel spins", "energy_meV_per_magnetic_atom": 0}, {"order": "spins opposed in none of the Cr–Cr pairs at 4.50 Å, all at 6.35 Å and all at 7.11 Å", "energy_meV_per_magnetic_atom": 2.1}]}, "structure": {"cell": {"a": 4.499, "b": 13.515, "c": 6.341}, "sites": [["Cr", "2a", 0, 0, 0], ["Rh", "4l", 0, 0.5, 0.248], ["Rh", "8n", 0, 0.1664, 0.2482], ["In", "2d", 0, 0, 0.5], ["In", "4i", 0, 0.3373, 0], ["In", "4j", 0, 0.3336, 0.5]], "relaxed_in": "r²SCAN", "starting_structure": "a calculated one from the Alexandria database"}, "ground_state": {"method": "r²SCAN", "program": "dft", "energy_above_hull_meV_per_atom": 0}, "notes_on_the_results": {"notes": ["By their coarse meshes of k-points, the list's energies can be several meV off.", "Spins are parallel out to 4.50 Å, and opposed in all of the Cr–Cr pairs at 6.34 Å and in none at 7.12 Å. The spins form alternating (001) layers, 6.3 Å apart.", "This is the lowest state found from six collinear starts. The list's distances and energies, per Cr, are from rougher runs with fewer k-points, on the structure relaxed from parallel spins. With the two compared states relaxed and with the full k-points, this state lies 15.1 meV per Cr below parallel spins. The list leaves out further states, from +12.7 up."]}}